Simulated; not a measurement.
{"formula": "BaCePt2As2", "space_group": "P-3m1", "property": "orbital make-up of the electronic states", "method": {"name": "r²SCAN, with Löwdin's projections of the states", "program": "our DFT code", "known_error": "In our tests on 61 crystals, our DFT code and VASP agreed within 0.05 eV on a centre and 1 point on a share nine times in ten, but another choice of orbitals often changes a share by 10 to 60% of itself, and typically moves a centre by 0.1 eV, or by 0.3 for an early metal's d and 0.7 for a metal's p."}, "notes": ["Our DFT code projects the states on free atoms' orbitals, made orthogonal by Löwdin's method, and our own script averages over energy, so counts and shares are approximate.", "A shell's centre is the mean energy of the middle 80% of its filled states, over all its element's atoms, and its marks are the means around their 10% and 90% points. Its count includes its share of the bonds, so a formally empty shell has one too.", "Energies are from the Fermi level, and states are counted down to −12 eV, or −17 for Ba 5p, Ce 5d, As 4s and As 4p. A shell may have gaps between its marks, so its centre is a mean and needn't be a level. Weight in a distant band can pull a mark far out, and the centre too.", "Densities of states are of both spins, and are converged to about 5%, except beside narrow peaks and in dips. Those at the Fermi level are averaged over about 0.1 eV, so beside a steep edge they take in its tail.", "The rest of the states lies in shells that aren't named, such as most elements' outer s, or in no orbital, as between the atoms. Most metals' empty p shells aren't projected on, so their neighbours' counts and shares take in part of that weight.", "The empty d shell of Ba is projected on for the shares, and not for the counts.", "The d shells of Ba and Ce are wide enough to take in part of the neighbours' states, so their weight in the filled states and at the Fermi level can be too high.", "These states are calculated without spin–orbit coupling, which would split Ba 5p, Ce 4f and Pt 5d.", "The remaining notes are on the crystal's structure and ground state.", "r²SCAN leaves the 4f electron of trivalent Ce at the Fermi level, which can make an insulator a metal. A partly filled 4f shell has several states in r²SCAN, and a calculation can end in one that is up to 0.1 eV per atom above the lowest.", "r²SCAN can give a metal moments that are too large, or that the real one lacks, and can choose the wrong order."], "caution": "The crystal's structure or ground state is in some doubt; see the notes after the results.", "structure": {"cell": {"a": 4.344, "c": 8.759}, "sites": [["Ba", "1a", 0, 0, 0], ["Ce", "1b", 0, 0, 0.5], ["Pt", "2d", "1/3", "2/3", 0.2829], ["As", "2d", "1/3", "2/3", 0.7341]], "relaxed_in": "r²SCAN", "starting_structure": "a calculated one from the Alexandria database"}, "values": {"filled_shells": {"Ba 5p": {"electrons_per_atom": 6.0, "centre_eV": -13.42, "lower_mark_eV": -13.7, "upper_mark_eV": -12.5}, "Ce 5d": {"electrons_per_atom": 2.0, "centre_eV": -3.0, "lower_mark_eV": null, "upper_mark_eV": -0.6}, "Ce 4f": {"electrons_per_atom": 1.2, "centre_eV": -0.33, "lower_mark_eV": -2.3, "upper_mark_eV": 0.0}, "Pt 5d": {"electrons_per_atom": 9.1, "centre_eV": -3.17, "lower_mark_eV": -4.8, "upper_mark_eV": -1.4}, "As 4s": {"electrons_per_atom": 1.6, "centre_eV": -11.11, "lower_mark_eV": -12.0, "upper_mark_eV": -6.5}, "As 4p": {"electrons_per_atom": 4.0, "centre_eV": -3.08, "lower_mark_eV": -5.5, "upper_mark_eV": -0.5}}, "states_at_the_fermi_level_per_eV_per_atom": null, "mean_states_per_eV_per_atom_in_ranges_from_the_fermi_level": {"−1.5 to 0 eV": 0.77, "−0.3 to 0 eV": 0.72, "0 to 0.3 eV": 0.34, "0 to 1.5 eV": 0.9}, "shares_at_the_fermi_level_percent": {"Ce 4f": 74, "As 4p": 10, "Pt 5d": 7, "Ce 5d": 4, "Ba 5d": 3, "As 4s": 1, "the rest": 3}, "states_at_the_fermi_level_per_eV_per_atom_of_its_element": null}, "ground_state": {"method": "r²SCAN", "program": "our DFT code", "energy_above_hull_meV_per_atom": 0, "magnetic_order": "ferromagnetic", "kind_of_order_is_decided_in_this_method": false}, "notes_on_the_results": {"notes": ["Part of Ce 5d lies far down, among the s bands, which pull its lower mark down to −8.2 eV, so that isn't given as a value.", "No value is given for the states at the Fermi level, since the states vary too steeply with energy there for an average to describe them.", "Within 1.5 eV of the Fermi level the density of states, per eV and atom and averaged over about 0.1 eV, is highest (2.55) at the upper end of that range. Within 1.5 eV of the Fermi level it is lowest (0.25) at +0.45 eV.", "The remaining notes are on the crystal's structure and ground state.", "The magnetic order is undecided, since the lowest states are too close to rank with confidence."]}, "run_times": {"this_property": ["Our DFT code, r²SCAN single point with density of states, 2 runs (6 atoms, 400 k-points, 2,592-point k-mesh for the density of states, spin-polarised): 33 to 55 s each on 16 vCPUs (Intel Xeon).", "Of these, the runs added for the analysis of the shells (methods run: r²SCAN) used 15 vCPU-minutes.", "Of these, the runs added for the analysis of the Fermi level (methods run: r²SCAN) used 8.8 vCPU-minutes.", "A calculation may also rest on runs that weren't added for it."]}}